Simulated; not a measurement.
{"formula": "CuPtTe4", "space_group": "P2/m", "property": "Bader charges", "method": {"name": "r²SCAN+rVV10, with Bader's analysis of the density", "program": "our DFT code", "known_error": "In our tests on over 100 crystals, our DFT code's and VASP's mean charges of an element differed by 0.01 e in the median, and by about 0.3 e at most, in perchlorates, where our DFT code's match a calculation with all the electrons."}, "notes": ["Sites are numbered by element in the order of the structure's list, and are given only where an element's atoms differ by 0.05 e or more.", "A Bader charge is not an oxidation state: in a salt it's usually smaller, and in an alloy it also counts how the atoms share the space.", "Our own script averages the atoms' charges, and gives any maximum of the density on a bond between two like atoms of a non-metal or metalloid to those atoms.", "Electrons between the atoms, as in an electride, count as an atom's unless the density has a maximum there.", "The values leave out spin–orbit coupling."], "values": {"mean_charges_e": {"Cu": 0.21, "Pt": -0.44, "Te": 0.06}, "charges_of_unlike_sites_e": {"Te1": 0.11, "Te2": 0.0}, "mean_basin_volumes_Å3": {"Cu": 13.5, "Pt": 20.3, "Te": 30.4}}, "structure": {"cell": {"a": 6.419, "b": 4.026, "c": 6.884, "beta": 119.07}, "sites": [["Cu", "1a", 0, 0, 0], ["Pt", "1h", 0.5, 0.5, 0.5], ["Te", "2m", 0.4616, 0, 0.2275], ["Te", "2n", 0.0248, 0.5, 0.2828]], "relaxed_in": "r²SCAN+rVV10", "starting_structure": "a calculated one from the Alexandria database"}, "ground_state": {"method": "r²SCAN+rVV10", "program": "our DFT code", "energy_above_hull_meV_per_atom": 76, "magnetic_order": "none"}, "run_times": {"this_property": ["Our DFT code, r²SCAN+rVV10 single point with Bader charges (6 atoms, 560 k-points): 13 s on 16 vCPUs (Intel Xeon)."]}}